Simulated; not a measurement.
{"formula": "SrNbRuAs2", "space_group": "I-4m2", "property": "optical response and colour of a metal", "method": {"name": "r²SCAN", "program": "dft", "known_error": "In our tests on 21 metals, its reflectance near 633 nm missed the measured one by 4 percentage points in the median, but by 19 to 28 in copper, TiN and AuAl₂, and in an earlier test by 38 in VN."}, "notes": ["The spectrum is that of independent particles, without local fields or spin–orbit coupling. The free electrons' damping isn't calculated, but taken as 0.1 eV. The transitions between bands are smeared by 0.1 eV, and their lifetimes, which would smooth peaks and dips, are left out.", "A reflectance is a flat surface's at normal incidence, and the colour is that of its mirror reflection in daylight. They and ε are means over polarisations. The film is free-standing and has that mean ε, and the sunlight is AM1.5G. The sphere is far smaller than the wavelength, and a value for a range is a mean over photon energy. The dip is the lowest clear local minimum from 390 to 750 nm, and its place is only rough.", "The lowest plasmon is taken as the first energy at which ε₁ rises through zero with an ε₂ under 2, or under 5 if that zero is sharp. The strongest peak of energy loss can lie far higher. Over 8 eV ε₁ often grazes zero, so the plasmon can be many eV wide, and another zero could have counted. Its energy hasn't been tested against measurement."], "values": {"unscreened_plasma_energy_of_free_electrons_eV": 2.67, "least_unscreened_plasma_energy_over_polarisations_eV": 1.05, "polarisation_of_plasmon_and_onset": "across c", "lowest_plasmon_eV": 16.56, "interband_onset_eV": null, "reflectance_percent": {"450 nm": 44, "550 nm": 38, "633 nm": 46, "650 nm": 46}, "permittivity_at_633_nm": {"ε1": 4.6, "ε2": 16}, "dip_in_reflectance": {"wavelength_nm": 560, "reflectance_percent": 37}, "interband_ε2": {"0.5 eV": 25, "0.75 eV": 23, "1 eV": 20, "1.25 eV": 20, "1.5 eV": 13, "2 eV": 15, "3 eV": 11, "5 eV": 7.7}, "colour_CIELAB": {"L*": 70, "a*": 5, "b*": -4, "C*": 6}, "sunlight_absorbed_by_an_opaque_piece_percent": 54, "daylight_through_a_10_nm_film_percent": 34, "width_of_hyperbolic_range_eV": 0.0, "absorption_of_a_small_sphere_in_water_um2_per_um3": {"400 to 700 nm": 14, "700 to 1350 nm": 6.2}, "mean_interband_ε2_from_800_to_2500_nm": 20}, "structure": {"cell": {"a": 3.981, "c": 13.396}, "sites": [["Sr", "2a", 0, 0, 0], ["Nb", "2c", 0, 0.5, 0.25], ["Ru", "2d", 0, 0.5, 0.75], ["As", "4e", 0, 0, 0.3705]], "relaxed_in": "r²SCAN", "starting_structure": "a calculated one from the Alexandria database"}, "ground_state": {"method": "r²SCAN", "program": "dft", "energy_above_hull_meV_per_atom": 108, "magnetic_order": "none"}, "notes_on_the_results": {"notes": ["The free electrons' plasma energy is 2.67 eV (3.2 across c and 1.1 along c). The plasmon is given for light polarised across c, where the crystal conducts best. That polarisation's ε₁ first rises through zero at 0.84 eV, but with an ε₂ of 28 that is too damped to count as a plasmon. The lowest zero that is sharp, or has little loss, is the plasmon at 16.56 eV.", "Up to 8 eV, the mean ε₂ of the transitions between bands has local peaks of 15 at 2.6 eV, 12 at 4.5 eV, 9.9 at 5.4 eV and 8.9 at 6.5 eV. For light polarised across c, the ε₂ of the transitions between bands is already over 1 at 0.3 eV, the lowest energy that is looked at, so no onset is given. A clear window, in which it stays under 1 just above the plasmon, is looked for only where the plasmon lies under 5 eV.", "At 633 nm, depending on the polarisation, it reflects 47% across c and 44% along c, a contrast of 3 points.", "Between 0.5 and 5 eV, a small sphere of it in water absorbs with its most prominent peak at 4.80 eV, where its cross-section for each volume is 61 μm² per μm³ and ε is −1.9 + 6.3i for the polarisation that absorbs most. The sphere's plasmon needs ε₁ near −3.5 and a small ε₂.", "From 0.3 eV, the lowest energy that is looked at, to 0.84 eV, ε₁ is negative for one polarisation and positive for another, and that is the widest of several such stretches. But to count as hyperbolic it has to be larger in size than ε₂ in both, and no such range is 0.05 eV wide. Within that stretch it comes nearest at 0.40 eV, where ε is −42 + 60i across c and 18 + 11i along c."]}, "run_times": {"this_property": ["r²SCAN single point with independent-particle optics (5 atoms, 576 k-points, 81 bands, k·p interpolation between the k-points): 52 s on 4 vCPUs (Intel Xeon)."]}}